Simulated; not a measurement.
{"film": "amorphous HfO₂", "guest": "Be", "charge": "+2", "method": "Plane-wave PAW DFT in our DFT code, at Γ, in fixed periodic cells with one added atom of the guest. Many starts were proposed by a learned potential, and r²SCAN found every structure here, with a cutoff of 330 eV, coarse grids and a held total spin. Energies are single points at those structures, with a free spin and the program's search for lower electronic states, in r²SCAN, r²SCAN+rVV10 and PBEsol at 570 eV, and in HSE06 and DD-PBE0 at 510 eV. (The cutoffs are smooth, and the program's warnings quote their upper ends, 10% higher.) Another method may prefer another site, spin or path than r²SCAN's. DD-PBE0 is PBE0 with 1/ε∞ of exact exchange, here 0.23. A full shell with a wide gap was tested for a magnetic state only in r²SCAN. There is no spin–orbit coupling, and no thermal or zero-point term. A cell's highest filled and lowest empty Kohn–Sham levels are given where they lie at the guest, shifted for its images, which can put them outside the gap.", "cells": "The film is modelled by 6 periodic cells, with no surface, which were chosen from 12 for a low energy and a wide gap. First the learned potential PET-MAD-S 1.6 quenched them from the melt at a median rate of about 70 K/ps, with springs to keep hot anions from pairing. r²SCAN, in an earlier build of our DFT code, then aged each by keeping whichever of over 100 local disturbances lowered it, and r²SCAN+rVV10 relaxed it to zero stress. This record uses 4 of them.", "check_against_measurements": "This film and charge haven't been checked. In the method's main check, which it missed, singly charged ions' barriers in SiO₂ and As₂Se₃ were about a quarter too low. Six looser comparisons were from 56% too low to 31% too high, and four disputed or doubtful measurements were missed by factors of 2 to 9.", "known_errors": "Cells' barriers scatter by a median 21% of their mean. A missed chain leaves a barrier too high, and a missed site too low. Searched twice as hard from another seed, 11 barriers under 2.8 eV moved by a mean of 7% (37% at worst). Higher ones are usually too high: 11 moved by a mean of 12% (39% at worst), mostly downwards. The RPA, at r²SCAN's structures, differed from 113 full shells' barriers by a mean of 4%, and VASP's r²SCAN from 14 barriers by 1%. In cells four times as large, 9 barriers at charge +1 moved by a mean of 1.4%, and 3 other saddles weren't found again. Real films have rarer and deeper traps, and other defects, than a few small cells do.", "film_alone": {"atoms_in_a_cell": {"Hf": 36, "O": 72}, "density_g_per_cm3": 9.71, "r²SCAN_permittivity_at_Γ_as_a_median_of_three_cells": {"static": 19.0, "optical": 4.43}, "gap_at_Γ_eV": {"r²SCAN": 4.46, "r²SCAN+rVV10": 4.43, "PBEsol": 3.91, "HSE06": 5.57, "DD-PBE0": 6.14}}, "definitions": "A cell's barrier is the highest top on the lowest chain of hops found that takes the guest from its lowest site to a site at least 10 Å away, and counts from the lowest site. The search, in r²SCAN, pulled the guest from the low sites in many directions, ran elastic bands between some of them, converged the saddles that mattered, and relaxed to both sides of each. The other methods were run only at the first site and r²SCAN's one or two highest tops, so they can miss their own highest. It's that atom's own barrier, with no field and no other defect. The charge is the whole cell's, and the barrier has no correction for its images. The film's strain energy is that of its atoms as they stand, with the guest taken away, over the untouched film. Its lasting change compares the last site with the first, each emptied and relaxed. Two of the film's atoms count as bonded up to 0.33 Å over their covalent radii's sum, unless both are Si, Ge, B or P and they share two or more N, O or C neighbours. A bond is listed as broken or made only if their distance also changes by over 0.5 Å, and a metal's contacts with metals, Si or Ge aren't listed.", "this_charge's_mean_energy_over_the_stablest_at_mid-gap_eV": {"r²SCAN": 0.0, "HSE06": 0.0}, "methods_spread_percent_of_r²SCAN's": 8, "methods_agree_on_the_cells'_order": false, "rates": {"about": "log₁₀ of the rate a second of such a move, from each method's mean barrier, with an assumed prefactor of 10¹³ a second, no field, and the film and the charge unchanged. An error of 0.2 eV is 1.5 powers of ten at 400 °C.", "100 °C": {"r²SCAN": -25.0, "r²SCAN+rVV10": -25.1, "PBEsol": -22.1, "HSE06": -25.1, "DD-PBE0": -25.1, "r²SCAN's_slowest_and_fastest_cells": [-29.4, -18.8]}, "400 °C": {"r²SCAN": -8.0, "r²SCAN+rVV10": -8.1, "PBEsol": -6.5, "HSE06": -8.1, "DD-PBE0": -8.1, "r²SCAN's_slowest_and_fastest_cells": [-10.5, -4.6]}}, "by_cell": {"cell 1": {"search": "3 paths that a learned potential proposed, 274 pulls and 14 bands met 118 sites and 31 converged saddles, in 8,863 force calls, of which the last 4,903 gained little or nothing.", "r²SCAN": {"lowest_site": {"film's_bonds_changed": {"broken": {"Hf–O": 1}, "made": {"Hf–O": 1}}, "neighbours_Å": "O 1.58, O 1.62, O 1.66, O 1.71", "guest's_Bader_charge_e": 1.76, "cell's_moment_μB": 0, "film's_strain_energy_eV": 2.88, "atoms_within_3.6_Å_of_the_guest_xyz": "O -0.77 -1.16 0.76; O 1.31 0.55 0.78; O 0.77 -0.72 -1.29; O -0.82 1.45 -0.36; Hf 2.29 0.85 -1.35; Hf 0.58 2.62 1.07; Hf 0.35 -1.71 2.34; O 1.82 -2.27 0.84; Hf -0.30 -0.58 -3.07; O 0.60 1.31 -2.79; Hf -2.38 -2.10 0.00; O -3.16 -0.23 0.38; O -1.16 2.13 2.12; O -1.66 -1.90 -2.03; Hf -2.62 1.79 0.75; O 1.75 2.73 -0.62; Hf 3.04 -0.66 1.26; Hf 1.86 -2.58 -1.27; O -0.62 -0.18 3.36; O 3.36 -1.00 -0.77"}, "highest_top": {"distance_from_the_lowest_site_Å": 7.7, "film's_bonds_changed_since_then": {"broken": {"Hf–O": 3}, "made": {"Hf–O": 3}}, "neighbours_Å": "O 1.56, O 1.63, O 1.64, O 2.12", "guest's_Bader_charge_e": 1.75, "cell's_moment_μB": 0, "film's_strain_energy_eV": 4.51, "atoms_within_3.6_Å_of_the_guest_xyz": "O 1.26 -0.04 0.92; O -1.16 0.99 0.57; O -0.37 -1.38 -0.82; O -0.50 1.05 -1.77; Hf -2.52 -0.63 0.47; Hf 0.03 2.64 -0.44; O 1.98 1.84 -0.76; Hf 0.23 -0.46 -2.78; O -1.30 -2.02 1.57; Hf 0.74 -2.69 0.74; O 2.10 -0.68 -1.89; Hf 3.02 0.00 -0.16; O 0.63 2.61 1.68; O 0.09 0.65 3.30; O -2.37 0.07 2.56; O 2.74 -2.12 0.38; O -3.26 0.03 -1.35; O 0.97 -2.07 2.70"}, "hops": [{"top_eV": 1.34, "neighbours_at_the_top_Å": "O 1.55, O 1.61, O 1.66", "next_site_eV": 0.72, "neighbours_there_Å": "O 1.52, O 1.53, O 1.55", "guest_moves_Å": 2.4, "film's_largest_move_Å": 0.9, "lesser_sites_passed": 2}, {"top_eV": 3.05, "neighbours_at_the_top_Å": "O 1.57, O 1.63, O 1.64, O 2.08", "next_site_eV": 0.73, "neighbours_there_Å": "O 1.63, O 1.63, O 1.65, O 1.69", "guest_moves_Å": 3.7, "film's_largest_move_Å": 0.6, "lesser_sites_passed": 2}, {"top_eV": 2.49, "top_is": "the highest point of a pull or a band, as no saddle converged", "neighbours_at_the_top_Å": "O 1.45, O 1.56, O 1.72, O 1.97", "next_site_eV": 1.44, "neighbours_there_Å": "O 1.55, O 1.57, O 1.61, O 1.70", "guest_moves_Å": 4.7, "film's_largest_move_Å": 0.5, "lesser_sites_passed": 4}, {"top_eV": 2.16, "neighbours_at_the_top_Å": "O 1.48, O 1.53, O 1.66, O 2.17", "next_site_eV": 1.3, "neighbours_there_Å": "O 1.56, O 1.61, O 1.63, O 1.66", "guest_moves_Å": 1.8, "film's_largest_move_Å": 0.8}, {"top_eV": 3.13, "neighbours_at_the_top_Å": "O 1.56, O 1.63, O 1.64, O 2.12", "next_site_eV": 2.56, "neighbours_there_Å": "O 1.51, O 1.52, O 1.54", "guest_moves_Å": 2.9, "film's_largest_move_Å": 1.4, "lesser_sites_passed": 3}, {"top_eV": 3.1, "neighbours_at_the_top_Å": "O 1.52, O 1.59, O 1.67, O 2.07, Hf 2.49", "next_site_eV": 2.37, "neighbours_there_Å": "O 1.56, O 1.62, O 1.64, O 1.69, Hf 2.38", "guest_moves_Å": 2.0, "film's_largest_move_Å": 1.4, "lesser_sites_passed": 2}], "film's_bonds_changed_at_the_end": {"broken": {"Hf–O": 3}, "made": {"Hf–O": 1}}, "lasting_change_in_the_film_eV": 0.0}}, "cell 2": {"search": "16 paths that a learned potential proposed, 690 pulls and 18 bands met 303 sites and 81 converged saddles, in 25,159 force calls, of which the last 3,930 gained little or nothing. It had gone on from a lower site that was found after it first ended.", "r²SCAN": {"lowest_site": {"film's_bonds_changed": {"broken": {"Hf–O": 24}, "made": {"Hf–O": 25}}, "neighbours_Å": "O 1.60, O 1.63, O 1.67, O 1.68", "guest's_Bader_charge_e": 1.76, "cell's_moment_μB": 0, "film's_strain_energy_eV": 2.76, "atoms_within_3.6_Å_of_the_guest_xyz": "O -0.64 1.26 -0.76; O -1.13 -1.13 -0.33; O -0.02 0.10 1.66; O 1.63 -0.34 -0.24; Hf 2.04 0.03 1.88; Hf -2.22 -0.77 1.55; O 0.93 0.62 -2.71; O 2.16 2.09 0.55; Hf -2.16 2.33 0.05; Hf -2.58 -0.58 -1.78; O -3.15 0.50 -0.15; O 0.40 -2.89 -1.31; Hf 2.40 1.48 -1.52; Hf 2.24 -1.95 -1.37; O -2.18 1.39 2.02; O -1.32 -2.65 1.86; Hf -0.50 2.05 -2.86; Hf -1.48 -3.22 -0.37"}, "highest_top": {"distance_from_the_lowest_site_Å": 2.2, "film's_bonds_changed_since_then": {"broken": {"Hf–O": 9}, "made": {"Hf–O": 12}}, "neighbours_Å": "O 1.66, O 1.77, O 1.82, O 1.83, O 2.14", "guest's_Bader_charge_e": 1.78, "cell's_moment_μB": 0, "film's_strain_energy_eV": 3.57, "atoms_within_3.6_Å_of_the_guest_xyz": "O 0.11 -1.35 0.95; O 0.56 1.51 -0.74; O -1.53 -0.26 -0.94; O 1.10 -0.92 -1.14; O 1.31 0.72 1.53; Hf 2.21 -0.94 0.72; O -1.44 2.20 0.63; O -2.24 -0.18 1.64; Hf 1.19 0.60 -2.53; Hf -2.97 0.84 -0.10; Hf -1.75 -2.11 1.46; Hf 0.15 -2.74 -1.58; O 3.11 0.64 -0.34; Hf 2.05 2.46 0.41; Hf -0.80 3.07 -1.28"}, "hops": [{"top_eV": 1.36, "top_is": "the highest point of a pull or a band, as no saddle converged", "neighbours_at_the_top_Å": "O 1.51, O 1.54, O 1.73", "next_site_eV": 0.27, "neighbours_there_Å": "O 1.54, O 1.54, O 1.57", "guest_moves_Å": 0.5, "film's_largest_move_Å": 1.2, "lesser_sites_passed": 2}, {"top_is": "the highest point of a pull or a band, as no saddle converged", "neighbours_at_the_top_Å": "O 1.66, O 1.77, O 1.82, O 1.83, O 2.14", "next_site_eV": 1.67, "neighbours_there_Å": "O 1.51, O 1.67, O 1.74, O 1.77", "guest_moves_Å": 2.2, "film's_largest_move_Å": 1.9, "lesser_sites_passed": 1}, {"top_eV": 2.27, "neighbours_at_the_top_Å": "O 1.48, O 1.62, O 1.67, O 2.02, Hf 2.40", "next_site_eV": 1.34, "neighbours_there_Å": "O 1.52, O 1.52, O 1.58", "guest_moves_Å": 2.6, "film's_largest_move_Å": 0.6, "lesser_sites_passed": 1}, {"top_eV": 2.07, "top_is": "the highest point of a pull or a band, as no saddle converged", "neighbours_at_the_top_Å": "O 1.47, O 1.60, O 1.64, O 1.89", "next_site_eV": 1.38, "neighbours_there_Å": "O 1.59, O 1.62, O 1.63, O 1.75", "guest_moves_Å": 0.4, "film's_largest_move_Å": 0.4}, {"top_eV": 2.58, "neighbours_at_the_top_Å": "O 1.57, O 1.59, O 1.64, O 2.16", "next_site_eV": 1.29, "neighbours_there_Å": "O 1.55, O 1.57, O 1.62, O 2.15", "guest_moves_Å": 3.1, "film's_largest_move_Å": 1.1, "lesser_sites_passed": 4}, {"top_eV": 2.09, "neighbours_at_the_top_Å": "O 1.53, O 1.53, O 1.66, O 2.08", "next_site_eV": 0.59, "neighbours_there_Å": "O 1.59, O 1.65, O 1.67, O 1.68", "guest_moves_Å": 3.5, "film's_largest_move_Å": 1.1, "lesser_sites_passed": 3}], "film's_bonds_changed_at_the_end": {"broken": {"Hf–O": 12}, "made": {"Hf–O": 11}}, "lasting_change_in_the_film_eV": -0.38}}, "cell 3": {"search": "299 pulls and 13 bands met 145 sites and 34 converged saddles, in 10,585 force calls, of which the last 3,864 gained little or nothing.", "r²SCAN": {"lowest_site": {"film's_bonds_changed": {"broken": {"Hf–O": 2}, "made": {"Hf–O": 1}}, "neighbours_Å": "O 1.60, O 1.63, O 1.69, O 1.74", "guest's_Bader_charge_e": 1.76, "cell's_moment_μB": 0, "film's_strain_energy_eV": 3.25, "atoms_within_3.6_Å_of_the_guest_xyz": "O -0.82 1.31 -0.40; O -0.90 -1.35 -0.19; O 1.66 0.16 -0.30; O -0.03 0.23 1.72; Hf 2.02 0.87 1.57; Hf -1.14 2.13 1.51; O -0.88 -0.28 -2.76; Hf -2.68 -0.95 0.69; O 1.74 -1.78 1.62; O 1.06 2.59 1.27; Hf -0.88 1.87 -2.36; O -2.82 0.94 1.49; Hf -1.20 -2.32 -2.08; Hf -0.05 -1.26 3.17; O 1.10 1.95 -2.65; O 2.36 -1.42 -2.12; Hf 3.17 -1.51 -0.18"}, "highest_top": {"distance_from_the_lowest_site_Å": 9.1, "film's_bonds_changed_since_then": {"broken": {"Hf–O": 6}, "made": {"Hf–O": 5}}, "neighbours_Å": "O 1.48, O 1.49, O 1.53", "guest's_Bader_charge_e": 1.73, "cell's_moment_μB": 0, "film's_strain_energy_eV": 4.64, "atoms_within_3.6_Å_of_the_guest_xyz": "O -0.17 1.47 0.04; O 0.49 -0.88 1.10; O -0.06 -0.59 -1.41; Hf -1.38 1.10 -1.56; O -2.18 -0.92 0.30; O 2.46 0.05 -0.13; Hf 1.63 -1.81 -0.60; Hf 2.01 0.49 1.87; Hf -0.93 -2.39 1.45; O -2.68 1.57 0.51; O 0.70 1.85 2.48; Hf -1.05 2.63 1.47; O -1.32 -3.20 -0.48; O 1.17 -3.25 0.87; O -0.31 1.80 -3.08"}, "hops": [{"top_eV": 2.28, "neighbours_at_the_top_Å": "O 1.50, O 1.54, O 1.57", "next_site_eV": 0.68, "neighbours_there_Å": "O 1.57, O 1.60, O 1.61, O 1.86", "guest_moves_Å": 3.3, "film's_largest_move_Å": 1.4, "lesser_sites_passed": 1}, {"top_eV": 1.5, "neighbours_at_the_top_Å": "O 1.52, O 1.60, O 1.72, O 2.00", "next_site_eV": 0.95, "neighbours_there_Å": "O 1.47, O 1.52, O 1.63", "guest_moves_Å": 2.2, "film's_largest_move_Å": 0.6, "lesser_sites_passed": 1}, {"top_eV": 1.95, "top_is": "the highest point of a pull or a band, as no saddle converged", "neighbours_at_the_top_Å": "O 1.53, O 1.74, O 1.75", "next_site_eV": 1.18, "neighbours_there_Å": "O 1.61, O 1.62, O 1.70", "guest_moves_Å": 1.3, "film's_largest_move_Å": 0.5}, {"top_eV": 1.98, "neighbours_at_the_top_Å": "O 1.46, O 1.53", "next_site_eV": 0.83, "neighbours_there_Å": "O 1.58, O 1.61, O 1.67", "guest_moves_Å": 1.1, "film's_largest_move_Å": 1.5, "lesser_sites_passed": 1}, {"top_eV": 1.68, "neighbours_at_the_top_Å": "O 1.54, O 1.55", "next_site_eV": 0.98, "neighbours_there_Å": "O 1.58, O 1.59, O 1.60", "guest_moves_Å": 0.6, "film's_largest_move_Å": 1.8, "lesser_sites_passed": 2}, {"top_eV": 2.36, "neighbours_at_the_top_Å": "O 1.48, O 1.49, O 1.53", "next_site_eV": 1.49, "neighbours_there_Å": "O 1.56, O 1.57, O 1.62, O 1.71", "guest_moves_Å": 3.3, "film's_largest_move_Å": 0.9, "lesser_sites_passed": 3}], "film's_bonds_changed_at_the_end": {"broken": {"Hf–O": 2}, "made": {"Hf–O": 2}}, "lasting_change_in_the_film_eV": 0.0}}, "cell 4": {"search": "10 paths that a learned potential proposed, 203 pulls and 15 bands met 159 sites and 47 converged saddles, in 10,214 force calls, of which the last 4,860 gained little or nothing.", "r²SCAN": {"lowest_site": {"film's_bonds_changed": {"broken": {"Hf–O": 8}, "made": {"Hf–O": 9}}, "neighbours_Å": "O 1.51, O 1.55, O 1.64", "guest's_Bader_charge_e": 1.75, "cell's_moment_μB": 0, "film's_strain_energy_eV": 3.33, "atoms_within_3.6_Å_of_the_guest_xyz": "O -1.22 0.82 0.32; O 1.39 0.44 -0.52; O -0.32 -1.59 -0.23; Hf 1.17 -1.65 -1.66; O -0.35 -0.78 2.52; O -0.08 -0.30 -2.82; Hf -2.21 -0.03 2.03; Hf 0.12 -2.58 1.80; Hf 1.47 2.78 -0.69; O -3.06 -0.99 0.24; O 1.98 -2.23 1.24; Hf -3.05 0.87 -0.74; O 1.02 2.95 1.36; O -0.12 2.83 -1.94"}, "highest_top": {"distance_from_the_lowest_site_Å": 5.1, "film's_bonds_changed_since_then": {"broken": {"Hf–O": 10}, "made": {"Hf–O": 9}}, "neighbours_Å": "O 1.47, O 1.51, O 1.54", "guest's_Bader_charge_e": 1.74, "cell's_moment_μB": 0, "film's_strain_energy_eV": 3.65, "atoms_within_3.6_Å_of_the_guest_xyz": "O 1.33 -0.63 -0.05; O -0.79 -0.25 1.27; O -0.59 0.83 -1.16; O 0.14 2.17 0.67; Hf -1.87 1.51 0.43; Hf 0.20 -2.29 1.20; O -1.28 -2.38 -0.13; Hf 1.17 2.16 -1.16; O -0.13 -1.25 -2.70; Hf 1.94 -1.27 -2.00; O 2.56 1.62 0.50; O 2.10 0.71 -2.40; Hf -1.64 0.27 -2.88; Hf 3.14 -0.42 1.07; O 1.25 -2.99 -0.95; O -3.11 0.37 -1.28; Hf 1.43 2.21 2.31; Hf -1.45 -0.09 3.26; O 2.23 -2.30 1.60"}, "hops": [{"top_eV": 1.73, "neighbours_at_the_top_Å": "O 1.47, O 1.50", "next_site_eV": 1.04, "neighbours_there_Å": "O 1.55, O 1.58, O 1.58", "guest_moves_Å": 2.7, "film's_largest_move_Å": 0.8, "lesser_sites_passed": 1}, {"top_eV": 2.64, "neighbours_at_the_top_Å": "O 1.58, O 1.63, O 1.68, O 1.69", "next_site_eV": 0.98, "neighbours_there_Å": "O 1.56, O 1.58, O 1.70, O 1.72", "guest_moves_Å": 2.2, "film's_largest_move_Å": 1.5, "lesser_sites_passed": 3}, {"top_eV": 2.8, "neighbours_at_the_top_Å": "O 1.58, O 1.58, O 1.64", "next_site_eV": 0.35, "neighbours_there_Å": "O 1.57, O 1.61, O 1.69, O 1.70", "guest_moves_Å": 4.5, "film's_largest_move_Å": 1.1, "lesser_sites_passed": 2}, {"top_eV": 3.14, "neighbours_at_the_top_Å": "O 1.47, O 1.51, O 1.54", "next_site_eV": 1.92, "neighbours_there_Å": "O 1.58, O 1.59, O 1.61, O 1.67", "guest_moves_Å": 3.4, "film's_largest_move_Å": 1.5, "lesser_sites_passed": 3}, {"top_eV": 2.96, "neighbours_at_the_top_Å": "O 1.50, O 1.58, O 1.75, O 2.13", "next_site_eV": 0.59, "neighbours_there_Å": "O 1.60, O 1.63, O 1.64, O 1.76", "guest_moves_Å": 2.9, "film's_largest_move_Å": 1.0, "lesser_sites_passed": 3}, {"top_eV": 2.1, "neighbours_at_the_top_Å": "O 1.58, O 1.61, O 1.68", "next_site_eV": 1.09, "neighbours_there_Å": "O 1.52, O 1.53, O 1.55", "guest_moves_Å": 4.2, "film's_largest_move_Å": 0.7, "lesser_sites_passed": 4}], "film's_bonds_changed_at_the_end": {"broken": {"Hf–O": 10}, "made": {"Hf–O": 8}}, "lasting_change_in_the_film_eV": -0.23}}}, "doubts": ["Some of these results are doubtful; see the notes after them."], "notes_on_the_results": {"doubts": ["The highest top in cell 2 is the highest point of a pull or a band, as no saddle converged, so it's rough, and more often too high than too low."]}, "run_times": ["further relaxations at one charge, in r²SCAN at the searches' cutoff, in our DFT code, 4 runs (109 atoms): 64 to 82 s each on one H100.", "a stretch of the search for hops, in r²SCAN at the searches' cutoff, in our DFT code, 9 runs (109 atoms): 380 to 1,372 s each on one H100.", "searches for saddles and their ends with a learned potential, and not DFT, 8 runs (109 atoms): 231 to 637 s each on one shared H100.", "saddles from proposed paths, in r²SCAN at the searches' cutoff, in our DFT code, 4 runs (109 atoms): 59 to 207 s each on one H100.", "bands that could complete a lower chain, in r²SCAN at the searches' cutoff, in our DFT code, 3 runs (109 atoms): 25 to 58 s each on one H100.", "single points in r²SCAN, with the search for lower states, in our DFT code, 15 runs (108 to 109 atoms): 110 to 891 s each on 8 vCPUs (AMD EPYC 9755).", "single points in r²SCAN, then r²SCAN+rVV10, then PBEsol, with the search for lower states, in our DFT code, 12 runs (109 atoms): 157 to 254 s each on 8 vCPUs (AMD EPYC 9755).", "single points in HSE06, then DD-PBE0, with the search for lower states, in our DFT code, 12 runs (109 atoms): 17 to 20 s each on one H100.", "relaxations of the film with the guest taken out, in r²SCAN at the searches' cutoff, in our DFT code, 5 runs (108 atoms): 314 to 402 s each on 4 vCPUs (AMD EPYC 9755, AMD EPYC 9845)."]}